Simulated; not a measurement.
{"formula": "YIrSi", "space_group": "P2_1/c", "property": "relaxed structure and formation energy", "method": {"name": "r²SCAN", "program": "dft", "known_error": "On alloys and other crystals with few anions or none in our tests, it missed measured formation enthalpies by 0.05 eV per atom and volumes by 1.5% on average. Its competing phases and elements may have used any of our builds. Put on one zero, their energies agreed within 0.13 meV per atom in nine of ten, but about one magnetic run in fifty ended in another state."}, "notes": ["A learned potential took the relaxation's first steps, and DFT finished it. No distortion of lower symmetry was looked for, except any that an order of spins or orbitals brings, so the crystal may be unstable against one.", "The values with spin–orbit coupling rest on a further run, with no atom moved. All the others leave it out.", "The hull is built from a list of measured and predicted phases of these elements, in the same method. Most of those were relaxed by a learned potential and then loosely by DFT, which in a few left the potential's cell as it was.", "In our tests the cohesive energies of 22 transition metals missed by 0.4 eV per atom on average, and a compound carries its elements' errors in proportion.", "The states at the Fermi level are averaged over about 0.1 eV.", "The formation energy is relative to hcp Y (ferromagnetic in r²SCAN, unlike the real metal; the moments lower that metal by about 40 meV per Y atom), fcc Ir and diamond Si."], "structure": {"cell": {"a": 5.771, "b": 5.549, "c": 7.673, "beta": 114.4}, "sites": [["Y", "4e", 0.2037, 0.1307, 0.3811], ["Ir", "4e", 0.3808, 0.6007, 0.2968], ["Si", "4e", 0.2314, 0.6289, 0.5401]], "relaxed_in": "r²SCAN", "before_relaxation": {"source": "a calculated one from the Alexandria database", "space_group": "P2_1/c", "cell": {"a": 5.772, "b": 5.539, "c": 7.708, "beta": 114.28}, "sites": [["Y", "4e", 0.2034, 0.1267, 0.382], ["Ir", "4e", 0.3826, 0.602, 0.2965], ["Si", "4e", 0.2236, 0.6254, 0.5374]]}}, "values": {"formation_energy_eV_per_atom": -1.12, "energy_above_hull_meV_per_atom": 23, "cohesive_energy_eV_per_atom": 6.42, "band_gap_eV": 0.0, "states_at_fermi_level_per_eV_per_atom": 0.28, "unenhanced_sommerfeld_coefficient_mJ_per_K2_per_mol_of_atoms": 0.66, "density_g_per_cm3": 9.18, "volume_Å3_per_atom": 18.65, "magnetic_order": "none", "formation_energy_with_spin_orbit_eV_per_atom": -1.11, "band_gap_with_spin_orbit_eV": 0.0, "states_at_fermi_level_with_spin_orbit_per_eV_per_atom": 0.27, "dimensions_of_bonding": 3, "is_polar": false, "nearest_neighbours_Å": {"Ir–Si": 2.34, "Y–Ir": 2.97}, "neighbours": {"Y": "6 Ir at 2.97 to 3.26 Å, 6 Si at 3.00 to 3.34 Å and 3 Y (1 at 3.46 and 2 at 3.66 Å)", "Ir": "3 Si (1 at 2.34, 1 at 2.36 and 1 at 2.43 Å), 6 Y at 2.97 to 3.26 Å and 1 Ir at 3.05 Å", "Si": "3 Ir (1 at 2.34, 1 at 2.36 and 1 at 2.43 Å), 1 Si at 2.86 Å and 6 Y at 3.00 to 3.34 Å"}, "lowest_mixture_of_other_formulas": [{"formula": "Y4Ir4Si3", "space_group": "C2/c", "share_of_atoms": 0.524, "formation_energy_eV_per_atom": -1.129, "structure_is_by_analogy": true}, {"formula": "Y2IrSi2", "space_group": "C2/m", "share_of_atoms": 0.238, "formation_energy_eV_per_atom": -1.046, "structure_is_by_analogy": true}, {"formula": "YIr2Si2", "space_group": "I4/mmm", "share_of_atoms": 0.238, "formation_energy_eV_per_atom": -1.175, "structure_is_from": "the Materials Project"}], "energy_above_that_mixture_meV_per_atom": 0}, "measured": ["Measured on IrSiY (Pnma): band gap 0 eV (a metal, no gap)."], "notes_on_the_results": {"notes": ["The crystal lies 23 meV per atom above another structure of this formula, one from the Materials Project in space group Pnma. That structure has a formation energy of −1.143 eV per atom and 17.9 Å³ per atom, and is listed with 12 atoms in its primitive cell. On its own mesh of k-points, that structure's gap is zero in r²SCAN. The Materials Project or the COD lists a sample in that space group.", "No lower state came from starting with parallel spins.", "It has no gap, as the valence and conduction bands overlap, by at least 0.53 eV.", "With spin–orbit coupling it has no gap, as the valence and conduction bands overlap by at least 0.50 eV. Without it there is none, as they overlap by at least 0.53 eV. The two overlaps come from different k-points, so a change in them needn't all be the coupling's."]}, "run_times": {"relaxation_and_ground_state": ["The learned potential PET-MAD, first guess at the structure, which DFT may not use (12 atoms): 9 s on 4 vCPUs (Intel Xeon).", "r²SCAN single point, 2 runs (12 atoms): 11 s (160 k-points, light settings) and 25 s (48 k-points, spin-polarised) on 4 vCPUs (Intel Xeon).", "r²SCAN single point, 3 runs (12 atoms): from 8 s (160 k-points, spin-polarised, light settings) to 16 s (420 k-points) on 16 vCPUs (Intel Xeon), summing to 34 s.", "r²SCAN relaxation (12 atoms, 160 k-points, 6 steps): 15 s on 16 vCPUs (Intel Xeon).", "r²SCAN single point with band energies, 3 runs (12 atoms, 200 k-points): from 10 s (bands at 10 k-points) to 21 s (bands at 299 k-points) on 16 vCPUs (Intel Xeon), summing to 44 s.", "r²SCAN single point with density of states (12 atoms, 80 k-points, 640-point k-mesh for the density of states): 7 s on 16 vCPUs (Intel Xeon).", "r²SCAN+SOC single point with density of states (12 atoms, 80 k-points, 640-point k-mesh for the density of states): 37 s on 16 vCPUs (Intel Xeon).", "r²SCAN+SOC single point with band energies (12 atoms, 80 k-points, bands at 15 k-points): 29 s on 16 vCPUs (Intel Xeon).", "Together these used 47 vCPU-minutes."]}}